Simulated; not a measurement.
{"formula": "C8H11ClCoN3O5P", "space_group": "C2/m", "property": "orbital make-up of the electronic states", "method": {"name": "r²SCAN+rVV10, with Löwdin's projections of the states", "program": "our DFT code", "known_error": "In our tests on 61 crystals, our DFT code and VASP agreed within 0.05 eV on a centre and 1 point on a share nine times in ten, but another choice of orbitals often changes a share by 10 to 60% of itself, and typically moves a centre by 0.1 eV, or by 0.3 for an early metal's d and 0.7 for a metal's p."}, "notes": ["Our DFT code projects the states on free atoms' orbitals, made orthogonal by Löwdin's method, and our own script averages over energy, so counts and shares are approximate.", "A shell's centre is the mean energy of the middle 80% of its filled states, over all its element's atoms, and its marks are the means around their 10% and 90% points. Its count includes its share of the bonds, so a formally empty shell has one too.", "Energies are from the valence-band top, and states are counted down to −12 eV. A shell may have gaps between its marks, so its centre is a mean and needn't be a level. Weight in a distant band can pull a mark far out, and the centre too.", "The shares of the highest filled and the lowest empty state are means over any states that are degenerate with them. Those within 0.3 eV can differ, since a flatter band nearby can outweigh that state.", "The rest of the states lies in shells that aren't named, such as most elements' outer s, or in no orbital, as between the atoms. Most metals' empty p shells aren't projected on, so their neighbours' counts and shares take in part of that weight.", "The remaining notes are on the crystal's structure and ground state.", "Without a U, the gap in r²SCAN+rVV10 of a compound with moments on an open d shell can be several times too narrow.", "r²SCAN+rVV10 can choose the wrong magnetic order, or give one to a crystal that really has none."], "caution": "Some of these results are doubtful; see the notes after them.", "structure": {"cell": {"a": 20.755, "b": 7.373, "c": 8.321, "beta": 100.53}, "sites": [["Co", "4e", 0.25, 0.25, 0], ["C", "4i", 0.0286, 0, 0.2135], ["C", "4i", 0.0974, 0, 0.715], ["C", "8j", 0.002, 0.1642, 0.7657], ["C", "8j", 0.0648, 0.163, 0.7301], ["C", "8j", 0.1264, 0.1466, 0.1336], ["P", "4i", 0.1815, 0, 0.6875], ["O", "4i", 0.1751, 0, 0.4965], ["O", "4i", 0.2836, 0, 0.4002], ["O", "4i", 0.3994, 0, 0.6423], ["O", "8j", 0.214, 0.1738, 0.7592], ["N", "4i", 0.0908, 0, 0.1646], ["N", "8j", 0.18, 0.0927, 0.086], ["H", "4i", 0.2195, 0, 0.4573], ["H", "8j", 0.0218, 0.2926, 0.2224], ["H", "8j", 0.0895, 0.291, 0.72], ["H", "8j", 0.1259, 0.3998, 0.4107], ["H", "8j", 0.1131, 0.2866, 0.1448], ["H", "8j", 0.2137, 0.3922, 0.6677], ["Cl", "4i", 0.3265, 0, 0.0404]], "relaxed_in": "r²SCAN+rVV10", "starting_structure": "a measured one from the Crystallography Open Database"}, "values": {"filled_shells": {"Co 3d": {"electrons_per_atom": 7.2, "centre_eV": -1.94, "lower_mark_eV": -4.9, "upper_mark_eV": -0.1}, "C 2p": {"electrons_per_atom": 2.6, "centre_eV": -5.88, "lower_mark_eV": -10.2, "upper_mark_eV": -2.1}, "P 3p": {"electrons_per_atom": 1.3, "centre_eV": -6.68, "lower_mark_eV": -9.4, "upper_mark_eV": -4.1}, "O 2p": {"electrons_per_atom": 5.0, "centre_eV": -4.82, "lower_mark_eV": -8.8, "upper_mark_eV": -2.5}, "N 2p": {"electrons_per_atom": 3.0, "centre_eV": -6.01, "lower_mark_eV": -10.0, "upper_mark_eV": -2.8}, "H 1s": {"electrons_per_atom": 0.5, "centre_eV": -7.73, "lower_mark_eV": -10.7, "upper_mark_eV": -4.7}, "Cl 3p": {"electrons_per_atom": 5.6, "centre_eV": -2.84, "lower_mark_eV": -4.5, "upper_mark_eV": -1.4}}, "shares_within_0.3_eV_of_the_valence_band_top_percent": {"Co 3d": 88, "Cl 3p": 5, "O 2p": 3, "C 2p": 2, "N 2p": 1, "the rest": 1}, "shares_within_0.3_eV_of_the_conduction_band_bottom_percent": {"Co 3d": 88, "C 2p": 4, "O 2p": 3, "Cl 3p": 1, "N 2p": 1, "the rest": 2}, "shares_of_the_highest_filled_state_percent": {"Co 3d": 86, "Cl 3p": 7, "N 2p": 2, "C 2p": 2, "O 2p": 1, "the rest": 1}, "shares_of_the_lowest_empty_state_percent": {"Co 3d": 89, "C 2p": 4, "O 2p": 4, "N 2p": 1, "the rest": 2}, "other_spins_edge_below_the_valence_band_top_eV": 0.27, "other_spins_edge_above_the_conduction_band_bottom_eV": 0.39, "top_and_bottom_have_opposite_spins": false}, "ground_state": {"method": "r²SCAN+rVV10", "program": "our DFT code", "energy_above_hull_meV_per_atom": 214, "magnetic_order": "ferromagnetic", "kind_of_order_is_decided_in_this_method": false}, "notes_on_the_results": {"notes": ["What a shell has below the lowest energy that is counted, as in the 2s bands of N, O and F, is left out, so its count can be short. That limit may run through a band here, so the marks and centres of C 2p and H 1s may depend on it.", "The remaining notes are on the crystal's structure and ground state.", "The magnetic order is undecided, since the lowest states are too close to rank with confidence."]}, "run_times": {"this_property": ["Our DFT code, r²SCAN+rVV10 single point with density of states (60 atoms, 48 k-points, 448-point k-mesh for the density of states, spin-polarised): 6.5 min on 16 vCPUs (AMD EPYC)."]}}